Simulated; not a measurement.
{"reaction": "W(O)Et4 → W(O)Et3 + Et", "what": "Loss of Et from tetraethyloxotungsten as a radical, in the gas", "ligands": {"Et": "ethyl"}, "about": "Each species is calculated as one uncharged molecule in vacuum, in its lowest form found, whatever its form in a real solid, liquid or vapour. Molecules are chosen to fill series, and some have never been made.", "series": ["Loss of X from W(O)X4 as a radical, in the gas"], "method": {"program": "The DFT code, in Gaussian basis sets, with all electrons and scalar relativity (X2C).", "structures": "Shapes, conformers and spins were searched with the learned potential OrbMol-v2. The lowest few of each spin were then relaxed in PBE0-D3(BJ), which also gave the harmonic vibrations. That used x2c-TZVPPall on C and H, and the energies' basis on other atoms.", "energies": "Single points on those structures, each with a search for lower electronic states, in x2c-TZVPPall (quadruple zeta from K on) with added diffuse functions, and with no counterpoise correction. Open shells are unrestricted, and so is a singlet where that lowers it. Each species has the spin that is lowest in ωB97M-V, which is the main method. ωB97M(2) is a double hybrid. Its second-order term can fail badly for a partly filled d shell, above all in the first row.", "CCSD(T)": "On restricted Hartree–Fock orbitals, in x2c-TZVPPall, plus MP2's change on going to x2c-QZVPPall with added diffuse functions. Hf to Hg instead have cc-pwCVTZ-PP and cc-pwCVQZ-PP, with core potentials. The valence is correlated, with any shells just under it, and the rest is frozen. It isn't extrapolated to a complete basis.", "thermal_terms": "An ideal gas at 1 bar, of rigid rotors with PBE0-D3(BJ)'s unscaled harmonic vibrations. The entropy of modes under about 100 cm⁻¹ is damped by Grimme's formula. Only one conformer counts, so entropies and free energies of floppy molecules are rough. All the methods share these terms, and the spin–orbit shift.", "charges_and_bond_orders": "Intrinsic charges and spin populations come from the DFT code's own form of intrinsic atomic orbitals, and bond orders are Wiberg–Mayer indices in similar orbitals.", "spin_orbit_coupling": "Its shift is that of self-consistent two-component PBE0, in a triple-zeta basis with spin–orbit core potentials on heavy atoms. A light degenerate radical has its first-order lowering instead, and a free F, Cl or Br atom has its hydride's shift plus that lowering (an atom's from the DFT code's built-in PBE atom)."}, "check_against_measurements": "On 30 measured transition metals' bond enthalpies (nearly all to F, Cl or methyl, and none of them to Zr or Hf), ωB97M-V is off by a mean of 18 kJ/mol (4.8%), and passes the marks that were set beforehand. Its changes between like molecules are 23% off, and 47 of the 49 clear ones have the right sign. The other methods' mean errors are PBE0-D3(BJ) 3.7%, r²SCAN-D4 6.2%, ωB97M(2) 5.3%, CCSD(T) 3.8% on 25. CCSD(T)'s leaves out 1 case with a free Cu atom or opposed spins, withheld by a rule made after this check showed that such values can be far off.", "check_of_the_search": "Of 139 random reactions that were searched again, with 2.5 times the effort and other random starts, 0 of 263 species and 2 of 32 saddles came out over 4 kJ/mol lower. The largest fall in a barrier was 41 kJ/mol (13%). The reaction enthalpies moved by a mean of 0.1 kJ/mol (0.04%). That leaves out 1 whose repeat hadn't ended.", "products_less_reactants": {"enthalpy_at_298_K_kJ_per_mol": {"ωB97M-V": 172.2, "PBE0-D3(BJ)": 170.0, "r²SCAN-D4": 168.3, "ωB97M(2)": 193.1, "CCSD(T)": 188.6}, "agreement": "The 5 values agree on its sign. They span 25 kJ/mol, or 14% of ωB97M-V's.", "its_parts_kJ_per_mol": {"ωB97M-V electronic energy": 188.8, "spin–orbit shift": -0.3, "PBE0-D3(BJ) zero-point energy": -22.6, "heating to 298 K": 6.3}, "PBE0-D3(BJ)_entropy_at_298_K_J_per_mol_K": 231, "ωB97M-V_Gibbs_energy_at_1_bar_kJ_per_mol": {"298 K": 103, "500 K": 58, "700 K": 13}, "D3(BJ)_dispersion's_part_of_PBE0's_value_kJ_per_mol": 21.7}, "the_broken_bond_in_PBE0-D3(BJ)": {"ligand": "Et", "distances_Å": {"W–C": 2.199}, "bond_order": 0.74, "relaxed_force_constant_N_per_m": 188, "ligand's_intrinsic_charge_e": -0.29, "ligand's_Bader_charge_e": -0.37, "electronic_energy_to_part_the_unrelaxed_fragments_kJ_per_mol": 291, "their_relaxation_afterwards_kJ_per_mol": {"the rest": -67, "the ligand": -37}}, "ceilings_on_the_rate": {"method": "A rough ceiling, as no path was searched: the equilibrium constant, times the rate at which the two products would rejoin if every collision of hard spheres 5 Å across did so, and at most kT/h. A barrier to rejoining, a change of spin or the need to line up makes the real rate lower, perhaps by powers of ten. It's the forward rate alone, in the high-pressure limit, so a small molecule at a reactor's pressure can be far slower, and a surface far faster. The rates aren't checked against measurements, and an error of 10 kJ/mol changes one 8-fold at 300 °C. The methods share their entropies, whose error can be tenfold too, and isn't in the spread.", "200 °C": {"log10_of_the_rate_per_s": {"ωB97M-V": 2.8, "PBE0-D3(BJ)": 3.1, "r²SCAN-D4": 3.3, "ωB97M(2)": 0.5, "CCSD(T)": 1.0}, "spread_across_methods_in_powers_of_ten": 2.7, "in_ωB97M-V": {"set_by": "the products' parting", "ΔH_kJ_per_mol": 172, "log10_of_the_prefactor_of_exp(−ΔH/RT)_per_s": 21.8}}, "300 °C": {"log10_of_the_rate_per_s": {"ωB97M-V": 6.0, "PBE0-D3(BJ)": 6.3, "r²SCAN-D4": 6.4, "ωB97M(2)": 4.1, "CCSD(T)": 4.6}, "spread_across_methods_in_powers_of_ten": 2.3, "in_ωB97M-V": {"set_by": "the products' parting", "ΔH_kJ_per_mol": 172, "log10_of_the_prefactor_of_exp(−ΔH/RT)_per_s": 21.7}}, "400 °C": {"log10_of_the_rate_per_s": {"ωB97M-V": 8.3, "PBE0-D3(BJ)": 8.5, "r²SCAN-D4": 8.6, "ωB97M(2)": 6.7, "CCSD(T)": 7.0}, "spread_across_methods_in_powers_of_ten": 1.9, "in_ωB97M-V": {"set_by": "the products' parting", "ΔH_kJ_per_mol": 171, "log10_of_the_prefactor_of_exp(−ΔH/RT)_per_s": 21.6}}}, "species": [{"species": "W(O)Et4", "name": "tetraethyloxotungsten", "formula": "C8H20OW", "spin": "singlet", "starts_relaxed": {"by the learned potential": 32, "by DFT, until clearly higher": 3}, "in_PBE0-D3(BJ)": {"bonds_to_the_centre": [{"ligand": "O", "count": 1, "distances_Å": {"W–O": 1.688}, "bond_order": 1.93, "relaxed_force_constant_N_per_m": 904, "ligand's_intrinsic_charge_e": -0.54}, {"ligand": "Et", "count": 2, "distances_Å": {"W–C": 2.135}, "bond_order": 0.88, "relaxed_force_constant_N_per_m": 202, "ligand's_intrinsic_charge_e": -0.19}, {"ligand": "Et", "count": 1, "distances_Å": {"W–C": 2.199}, "bond_order": 0.74, "relaxed_force_constant_N_per_m": 188, "ligand's_intrinsic_charge_e": -0.29}, {"ligand": "Et", "count": 1, "distances_Å": {"W–C": 2.116}, "bond_order": 0.81, "relaxed_force_constant_N_per_m": 219, "ligand's_intrinsic_charge_e": -0.32}], "angles_degrees": {"C–W–C": [75, 104, 118, 145], "C–W–O": [92, 117, 125]}, "centre's_charge_e": {"intrinsic": 1.54, "Bader": 2.29}, "dipole_moment_D": 2.5, "highest_filled_level_eV": -6.76, "orbital_gap_eV": 4.95, "zero_point_energy_kJ_per_mol": 689.1, "entropy_at_298_K_J_per_mol_K": 524, "strongest_harmonic_infrared_bands_[cm⁻¹,km/mol]": [[946, 43], [1030, 114], [3026, 52], [3081, 88], [3124, 64]], "atoms_Å": "W 0.000 0.000 0.000; O 0.082 1.513 -0.744; C 2.361 1.177 1.276; C 0.992 0.707 1.753; H 2.288 2.115 0.726; H 3.037 1.328 2.124; H 2.857 0.454 0.620; H 1.080 -0.116 2.468; H 0.445 1.508 2.249; C -0.956 -1.992 1.901; C -1.327 -0.525 1.674; H -1.151 -2.616 1.022; H 0.099 -2.124 2.165; H -1.534 -2.428 2.721; H -1.151 0.037 2.591; H -2.391 -0.452 1.451; C 2.213 -1.194 -1.907; C 1.279 -1.511 -0.746; H 2.815 -2.060 -2.192; H 1.656 -0.876 -2.790; H 2.900 -0.384 -1.656; H 0.611 -2.350 -0.995; H 1.846 -1.861 0.131; C -1.643 -0.413 -2.396; C -1.890 -0.435 -0.892; H -0.766 -0.998 -2.693; H -2.492 -0.846 -2.935; H -1.492 0.604 -2.758; H -2.224 -1.422 -0.558; H -2.660 0.280 -0.605"}}, {"species": "W(O)Et3", "name": "triethyloxotungsten", "formula": "C6H15OW", "spin": "doublet", "⟨S²⟩_in_ωB97M-V": 0.755, "starts_relaxed": {"by the learned potential": 32, "by DFT, until clearly higher": 3}, "in_PBE0-D3(BJ)": {"bonds_to_the_centre": [{"ligand": "O", "count": 1, "distances_Å": {"W–O": 1.69}, "bond_order": 1.97, "relaxed_force_constant_N_per_m": 894, "ligand's_intrinsic_charge_e": -0.56}, {"ligand": "Et", "count": 2, "distances_Å": {"W–C": 2.115}, "bond_order": 0.82, "relaxed_force_constant_N_per_m": 216, "ligand's_intrinsic_charge_e": -0.35}, {"ligand": "Et", "count": 1, "distances_Å": {"W–C": 2.093}, "bond_order": 0.94, "relaxed_force_constant_N_per_m": 239, "ligand's_intrinsic_charge_e": -0.22}], "angles_degrees": {"C–W–C": [99, 106, 115], "C–W–O": [100, 115, 117]}, "centre's_charge_e": {"intrinsic": 1.46, "Bader": 2.12}, "centre's_intrinsic_spin_population": 0.97, "dipole_moment_D": 2.82, "highest_filled_level_eV": -5.14, "orbital_gap_eV": 3.41, "zero_point_energy_kJ_per_mol": 510.6, "entropy_at_298_K_J_per_mol_K": 500, "strongest_harmonic_infrared_bands_[cm⁻¹,km/mol]": [[1034, 172], [3027, 98], [3087, 52], [3094, 28], [3106, 43]], "atoms_Å": "W 0.000 0.000 0.000; O 1.262 1.110 0.172; C -3.053 -0.116 -0.358; C -1.837 0.720 -0.760; H -3.265 -0.017 0.708; H -3.955 0.184 -0.900; H -2.906 -1.181 -0.561; H -1.977 1.775 -0.504; H -1.713 0.698 -1.857; C 0.448 -1.969 -2.250; C 0.568 -1.908 -0.723; H -0.569 -1.759 -2.593; H 0.709 -2.959 -2.637; H 1.112 -1.250 -2.736; H 1.595 -2.123 -0.412; H -0.062 -2.680 -0.260; C -0.767 0.642 2.913; C -0.343 -0.500 2.003; H -1.635 1.174 2.516; H -1.033 0.286 3.913; H 0.040 1.369 3.022; H 0.513 -1.041 2.422; H -1.155 -1.239 1.899"}}, {"species": "Et", "name": "ethyl radical", "formula": "C2H5", "smiles": "[CH2]C", "spin": "doublet", "⟨S²⟩_in_ωB97M-V": 0.753}], "run_times": ["search over shapes, conformers and spins, with the learned potential OrbMol-v2, 3 runs (7 to 30 atoms): 14 to 339 s each on 4 vCPUs (AMD EPYC, Intel Xeon).", "PBE0-D3(BJ) relaxations and vibrations, in the DFT code (30 atoms): 737 s on 16 vCPUs (AMD EPYC).", "single points in four functionals, with PBE0's charges and bond orders, in the DFT code (30 atoms): 220 s on 16 vCPUs (AMD EPYC).", "PBE0-D3(BJ) relaxations and vibrations, in the DFT code (23 atoms): 1,824 s on 8 vCPUs (AMD EPYC).", "single points in four functionals, with PBE0's charges and bond orders, in the DFT code (23 atoms): 411 s on 8 vCPUs (AMD EPYC).", "PBE0-D3(BJ) relaxations and vibrations, in the DFT code (7 atoms): 20 s on 4 vCPUs (AMD EPYC).", "single points in four functionals, with PBE0's charges and bond orders, in the DFT code (7 atoms): 19 s on 4 vCPUs (AMD EPYC).", "PBE0 single points without and with spin–orbit coupling, in the DFT code, 2 runs (23 to 30 atoms): 54 to 150 s each on 8 vCPUs (AMD EPYC).", "CCSD(T) in a triple-zeta basis, and MP2 in a quadruple-zeta one, in the DFT code (30 atoms): 62 s on one H100.", "CCSD(T) in a triple-zeta basis, and MP2 in a quadruple-zeta one, in the DFT code (23 atoms): 88 s on one H200.", "PBE0 single points without and with spin–orbit coupling, in the DFT code (7 atoms): 6 s on 4 vCPUs (AMD EPYC).", "CCSD(T) in a triple-zeta basis, and MP2 in a quadruple-zeta one, in the DFT code (7 atoms): 9 s on 4 vCPUs (AMD EPYC).", "PBE0-D3(BJ) single points of the two unrelaxed fragments, in the DFT code (23 atoms): 39 s on 8 vCPUs (AMD EPYC)."]}